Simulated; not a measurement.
{"formula": "BaBr2", "space_group": "Pnma", "property": "orbital make-up of the electronic states", "method": {"name": "r²SCAN+rVV10, with Löwdin's projections of the states", "program": "our DFT code", "known_error": "In our tests on 61 crystals, our DFT code and VASP agreed within 0.05 eV on a centre and 1 point on a share nine times in ten, but another choice of orbitals often changes a share by 10 to 60% of itself, and typically moves a centre by 0.1 eV, or by 0.3 for an early metal's d and 0.7 for a metal's p."}, "notes": ["Our DFT code projects the states on free atoms' orbitals, made orthogonal by Löwdin's method, and our own script averages over energy, so counts and shares are approximate.", "A shell's centre is the mean energy of the middle 80% of its filled states, over all its element's atoms, and its marks are the means around their 10% and 90% points. Its count includes its share of the bonds, so a formally empty shell has one too.", "Energies are from the valence-band top, and states are counted down to −17 eV. A shell may have gaps between its marks, so its centre is a mean and needn't be a level. Weight in a distant band can pull a mark far out, and the centre too.", "The shares of the highest filled and the lowest empty state are means over any states that are degenerate with them. Those within 0.3 eV can differ, since a flatter band nearby can outweigh that state.", "The rest of the states lies in shells that aren't named, such as most elements' outer s, or in no orbital, as between the atoms. Most metals' empty p shells aren't projected on, so their neighbours' counts and shares take in part of that weight.", "The empty d shell of Ba is projected on for the shares, and not for the counts.", "The d shell of Ba is wide enough to take in part of the neighbours' states, so its weight in the filled states can be too high.", "These states are calculated without spin–orbit coupling, which would split Ba 5p and Br 4p.", "The remaining notes are on the crystal's structure and ground state.", "The gap of a halide in r²SCAN+rVV10 is typically 25 to 35% too narrow, by our tests."], "structure": {"cell": {"a": 8.229, "b": 4.934, "c": 9.921}, "sites": [["Ba", "4c", 0.2481, 0.25, 0.1198], ["Br", "4c", 0.0295, 0.25, 0.8294], ["Br", "4c", 0.1436, 0.25, 0.4313]], "relaxed_in": "r²SCAN+rVV10", "starting_structure": "a measured one from the Crystallography Open Database"}, "values": {"filled_shells": {"Ba 5p": {"electrons_per_atom": 6.0, "centre_eV": -11.18, "lower_mark_eV": -11.6, "upper_mark_eV": -10.9}, "Br 4p": {"electrons_per_atom": 5.8, "centre_eV": -1.13, "lower_mark_eV": -2.1, "upper_mark_eV": -0.3}}, "shares_within_0.3_eV_of_the_valence_band_top_percent": {"Br 4p": 96, "Ba 5d": 2, "the rest": 1}, "shares_within_0.3_eV_of_the_conduction_band_bottom_percent": {"Ba 5d": 84, "Br 4p": 2, "the rest": 14}, "shares_of_the_highest_filled_state_percent": {"Br 4p": 97, "Ba 5d": 2, "the rest": 1}, "shares_of_the_lowest_empty_state_percent": {"Ba 5d": 84, "Br 4p": 1, "the rest": 15}}, "ground_state": {"method": "r²SCAN+rVV10", "program": "our DFT code", "energy_above_hull_meV_per_atom": 0, "magnetic_order": "none"}, "notes_on_the_results": {"notes": ["The highest energy at which Ba 5p holds most of the states is −10.75 eV, and the next band begins 8.25 eV above that."]}, "run_times": {"this_property": ["Our DFT code, r²SCAN+rVV10 single point with density of states, 2 runs (12 atoms, 45 k-points, 462-point k-mesh for the density of states): 25 to 28 s each on 16 vCPUs (AMD EPYC).", "Of these, the runs added for the analysis of the shells (methods run: r²SCAN+rVV10) used 6.7 vCPU-minutes.", "Of these, the runs added for the analysis of the band edges (methods run: r²SCAN+rVV10) used 7.5 vCPU-minutes.", "A calculation may also rest on runs that weren't added for it."]}}